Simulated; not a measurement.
{"property": "adsorption energy", "adsorbate": "TiI4", "adsorbate_name": "titanium tetraiodide", "adsorbate_formula": "I4Ti", "surface": "amorphous SiO₂ with 4.1 OH per nm²", "series": ["Adsorption of compounds of Ti on amorphous SiO₂ with 4.1 OH per nm², changing the ligands", "Adsorption of the compounds MI4 on amorphous SiO₂ with 4.1 OH per nm², changing the central atom M", "Adsorption of TiI4 on hydroxylated amorphous oxides, changing the oxide", "Adsorption of TiI4 on hydroxylated SiO₂, changing its form and face", "Adsorption of TiI4 on the metals, nitrides and oxides that meet in selective deposition, changing the surface"], "definition": "The energy of the slab with one adsorbate, less those of the relaxed clean slab and the free adsorbate, so that a negative one means binding. It has no zero-point, thermal or spin–orbit term.", "method": "Plane-wave PAW DFT, with a dipole correction and Gaussian smearing of 0.01 eV, extrapolated to none. r²SCAN+rVV10 relaxed the slabs at a cutoff of 570 eV with the Γ point. rev-vdW-DF2, RPBE-D3, HSE06-D3 and ωB97M-V are self-consistent single points on those structures, at 510 eV (570 for ωB97M-V). D3 is the dftd3 library's, with zero damping for RPBE and Becke–Johnson damping for HSE06. The free adsorbate is in a box, at Γ. The DFT code's cutoffs are the middle of a smooth edge, and its single points have its search for lower electronic states. The slab's runs have no spin, and that with the adsorbate was tested for a magnetic state.", "slab": "The slab was cut from a glass that the learned potential PET-MAD-S 1.6 quenched from the melt, and that r²SCAN+rVV10 relaxed to zero stress. Its lower part is held, and the cut bonds there are capped with H or OH. That potential chose which silanols to condense, and annealed the top, and r²SCAN+rVV10 then chose among several forms. Its cell has 60 O, 29 Si and 12 H, and one adsorbate on one side, which is 0.69 per nm².", "search": "The learned potential PET-MAD with D3 and another learned potential proposed poses from 208 starts and 48 further moves. DFT took a few steps in 10 trials, and went on to relax 4. The search was for the whole molecule, and didn't look for its reactions, whose products may lie much lower. Starts were put in contact, so a barrier may lie between the gas and a structure here.", "known_errors": "Against 14 measured energies of small molecules on hydroxylated silica, r²SCAN+rVV10 failed our check. It missed them by 0.51 eV on average (95% of their mean), mostly binding too strongly, and changes between like cases by 0.30 eV (326%). The other methods' errors in the energies were 83% in rev-vdW-DF2, 78% in RPBE-D3, 101% in HSE06-D3 and 93% in ωB97M-V. All but one of those cases set a powder against the best site of a small patch of glass, which has deep hollows and strained Si. They leave out additions across a Si–O bond, by a rule made after the first results. On quartz, the one crystal, r²SCAN+rVV10's error was 5%. None of those adsorbates had I or Ti. In 76 adsorptions of molecules on silicon and, less often, its oxide and nitride, mostly weak ones, the mean differences from our values corrected to CCSD(T) were 8% (0.05 eV) for r²SCAN+rVV10, 10% for rev-vdW-DF2, 12% for ωB97M-V, 15% for RPBE-D3 and 17% for HSE06-D3. In 70 random cases, two searches that were at least as thorough as this one differed by over 0.05 eV in five (by up to 1.2 eV, or about 50%), and in a sixth only one of them found a minimum with the molecule whole. So a lower structure is missed in a few per cent or more. In 25 cases, 1.3 to 2 times the area moved the energy by 0.02 eV on average (1%), and 0.19 at most. In 27 cases on nine crystalline faces, a slab half as thick again moved it by 0.01 eV on average (1%) and 0.08 at most, but on rutile TiO₂(110) the thickness moved it by up to 0.3 eV (12%). ", "notes": ["This is one patch of 1.5 nm² of one glass, whose sites differ from each other and from other patches'. It has strained small rings, and hollows about 5 Å deep.", "Relaxed again without the adsorbate, the slab ended 0.02 eV below its first form in r²SCAN+rVV10, and the energies count from that lower one.", "The energies here count from a higher, metastable form."], "adsorption_energy_eV": {"r²SCAN+rVV10": -0.81, "rev-vdW-DF2": -0.6, "RPBE-D3": -0.54, "HSE06-D3": -1.1, "ωB97M-V": -0.91}, "agreement": "The 5 functionals agree on the sign. They span 0.56 eV, or 69% of r²SCAN+rVV10's value.", "log10_of_the_desorption_rate_per_s": {"about": "Only an estimate, which takes the binding energy for the barrier. Its prefactor of 1e16 per second is assumed, and could be off by two or three powers of ten. Each 0.1 eV of error in the energy is about another, and r²SCAN+rVV10 mostly binds too strongly, so the true rate is probably higher, and may lie outside the range. A reaction may come first.", "150 °C": {"r²SCAN+rVV10": 6, "range_over_the_functionals": [3, 10]}, "300 °C": {"r²SCAN+rVV10": 9, "range_over_the_functionals": [6, 11]}}, "in_r²SCAN+rVV10": {"geometry": {"about": "A bond here is a distance within 0.4 Å of the sum of two covalent radii, or 0.3 Å with H.", "binding": "Its Ti is bonded to 2 O of the surface. It accepts 1 hydrogen bond.", "bonds_to_the_surface": {"adsorbate Ti (which had bonds to 4 I) to surface O (which had bonds to 1 H and 1 Si)": {"ang": [2.21, 2.26], "bond_index_ICOBI": [0.26, 0.23]}}, "hydrogen_bonds_ang": [{"surface O–H···I": 2.67}], "height_of_its_lowest_I_over_the_outermost_O_ang": -0.83, "its_most_changed_bonds_free_and_adsorbed_ang": {"I–Ti": [[2.542, 2.718], [2.542, 2.716], [2.542, 2.638], [2.542, 2.567]]}, "largest_move_in_the_slab_but_for_H_ang": {"O": 0.52}, "shortest_distance_to_its_periodic_images_ang": 8.31}, "parts_of_the_energy_eV": {"straining_the_slab": 0.61, "straining_the_adsorbate": 1.19, "joining_the_two_in_those_shapes": -2.61}, "rVV10's_term_within_the_whole_eV": -0.53, "bader_charges_e": {"net_on_the_adsorbate's_atoms": -0.02, "at_its_closest_bonds_before_and_after": {"adsorbate Ti (which had bonds to 4 I)": [1.68, 1.84], "surface O (which had bonds to 1 H and 1 Si)": [-1.47, -1.5]}}, "dipole_of_the_free_adsorbate_debye": 0.01, "shift_of_the_vacuum_level_on_adsorption_eV": 0.74, "vibrations": {"about": "Harmonic and unscaled. The slab is fixed but for atoms bonded to the adsorbate (unless 6.5 or more times as heavy as their partner), so some modes are partly the slab's. The zero-point change is with all of it fixed. The adsorbed list has only modes with over 12% of their kinetic energy on the adsorbate, so it may lack the Ti–O stretching against the surface, in which mostly the slab's lighter atom moves. Modes against the surface are rough, and those under 100 cm⁻¹ aren't listed.", "free_per_cm": [330, 329, 329, 162], "adsorbed_per_cm": [313, 307, 292, 268, 238, 133, 101], "change_of_zero_point_energy_on_adsorption_eV": 0.01}, "other_relaxed_structures": [{"binding": "No atom of it is within bonding distance of the surface. It accepts 1 hydrogen bond.", "energy_from_the_same_zero_eV": -0.73}, {"binding": "Its Ti is bonded to 1 O of the surface. It accepts 1 hydrogen bond.", "closest_bonds": ["adsorbate Ti (which had bonds to 4 I) to surface O (which had bonds to 1 H and 1 Si), 2.25 Å"], "energy_from_the_same_zero_eV": -0.59}], "structure": {"about": "In Å, from the slab's nearest atom, with z along the outward normal.", "cell_ang": [[12.048, 0.0, 0.0], [-0.184, 12.041, 0.0], [0.0, 0.0, 32.0]], "adsorbate": ["Ti -0.76 -1.12 1.74", "I 1.47 -0.20 3.00", "I -2.33 0.74 2.54", "I -1.10 -3.10 3.45", "I -2.46 -2.22 -0.06"], "nearest_atoms_of_the_slab": ["O 0.00 0.00 0.00", "O 0.79 -2.21 0.51", "H -0.23 -4.71 1.50", "H 0.67 -3.20 0.44", "H -0.02 0.98 -0.13", "Si 1.07 -1.08 -0.62", "H 3.66 -2.21 1.44", "O 0.41 -4.75 0.77", "O -5.21 -0.44 -1.57", "O -2.60 3.10 -0.36", "O 2.55 -0.47 -0.58", "O 0.76 -1.56 -2.13"]}}, "orbital_levels_from_the_vacuum_eV": {"about": "A thin slab's edges differ from a thick crystal's, and may be those of either face. An empty level within 1.2 eV of the vacuum is left out.", "r²SCAN+rVV10": {"free_adsorbate": {"highest_filled": -7.0, "lowest_empty": -4.37}, "clean_slab_on_the_mesh": {"highest_filled": -7.92, "lowest_empty": -1.73}, "with_the_adsorbate_on_the_mesh": {"highest_filled": -6.4, "lowest_empty": -4.67, "shares_of_those_on_the_adsorbate": [0.95, 0.95]}}, "HSE06": {"free_adsorbate": {"highest_filled": -7.4, "lowest_empty": -4.02}, "clean_slab_on_the_mesh": {"highest_filled": -8.86, "lowest_empty": -1.55}, "with_the_adsorbate_on_the_mesh": {"highest_filled": -6.78, "lowest_empty": -4.28, "shares_of_those_on_the_adsorbate": [0.96, 0.94]}}}, "runs_below": "They are those on the slab with its adsorbate, and any that ran out of memory. The references' had like inputs, and are left out with their warnings. The first steps were stopped after six on purpose, which the DFT code can call a failure.", "run_times": ["relaxations with a learned potential, and not DFT (106 atoms): 28 s on one shared H100.", "search for poses with the learned potential PET-MAD-S 1.6.0 and D3 (106 atoms): 946 s on 16 vCPUs (Intel Xeon).", "r²SCAN+rVV10 first steps from several poses in the DFT code, 3 runs (106 atoms): 198 to 498 s each on 8 vCPUs (AMD EPYC, Intel Xeon).", "r²SCAN+rVV10 relaxation, 4 runs (106 atoms): 77 to 134 s each on 8 vCPUs (AMD EPYC).", "r²SCAN+rVV10 forces at displaced structures, for vibrations, in the DFT code (106 atoms): 934 s on 8 vCPUs (AMD EPYC).", "r²SCAN+rVV10 single point, 3 runs (106 atoms): 118 to 218 s each on 8 vCPUs (AMD EPYC).", "rev-vdW-DF2 and RPBE single points (106 atoms): 62 s on 8 vCPUs (Intel Xeon).", "HSE06 single point (106 atoms): 12 s on one H200.", "ωB97M-V single point (106 atoms): 20 s on one H200."]}